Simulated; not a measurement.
{"formula": "La8MgAl7O24", "space_group": "Pm-3m", "property": "relaxed structure and formation energy", "method": {"name": "r²SCAN", "program": "dft", "known_error": "On oxides and halides in our tests, it missed measured formation enthalpies by 0.07 eV per atom and volumes by 1% on average. Its competing phases and elements may have used any of our builds. Put on one zero, their energies agreed within 0.13 meV per atom in nine of ten, but about one magnetic run in fifty ended in another state."}, "notes": ["A learned potential took the relaxation's first steps, and DFT finished it. No distortion of lower symmetry was looked for, except any that an order of spins or orbitals brings, so the crystal may be unstable against one.", "The hull is built from a list of measured and predicted phases of these elements, in the same method. Most of those were relaxed by a learned potential and then loosely by DFT, which in a few left the potential's cell as it was.", "The states at the Fermi level are averaged over about 0.1 eV.", "A label such as Al1 counts that element's sites, in the structure's order.", "The formation energy is relative to double hcp La, hcp Mg, fcc Al and O₂ molecules.", "Our list of phases has no other structure of this formula, so none was compared.", "The relaxed crystal is itself among the listed phases, one from the Materials Project."], "caution": "Some of these results are doubtful; see the notes after them.", "values": {"formation_energy_eV_per_atom": -3.518, "energy_above_hull_meV_per_atom": 31, "cohesive_energy_eV_per_atom": 6.68, "band_gap_eV": 0.0, "states_at_fermi_level_per_eV_per_atom": 0.35, "unenhanced_sommerfeld_coefficient_mJ_per_K2_per_mol_of_atoms": 0.82, "density_g_per_cm3": 6.44, "volume_Å3_per_atom": 11.01, "magnetic_order": "none", "dimensions_of_bonding": 3, "is_polar": false, "nearest_neighbours_Å": {"Al–O": 1.82, "Mg–O": 1.98, "La–O": 2.68}, "neighbours": {"La": "12 O (3 at 2.68, 6 at 2.69 and 3 at 2.70 Å) [LaO₁₂ cuboctahedron]", "Mg": "6 O at 1.98 Å [MgO₆ octahedron]", "Al1, Al2 and Al3": "6 O at 1.82 to 1.92 Å [AlO₆ octahedron]", "O1": "1 Al at 1.82 Å, 1 Mg at 1.98 Å and 4 La at 2.68 Å", "O2 and O3": "2 Al at 1.89 to 1.92 Å (180° apart) and 4 La at 2.69 to 2.70 Å"}, "shortest_distances_of_other_pairs_Å": {"La–Mg": 3.28, "La–Al": 3.29, "La–La": 3.79, "Mg–Al": 3.8, "Al–Al": 3.8}, "lowest_mixture_of_other_formulas": [{"formula": "LaAlO3", "space_group": "R-3c", "share_of_atoms": 0.875, "formation_energy_eV_per_atom": -3.617, "structure_is_from": "the Materials Project"}, {"formula": "La2O2(O2)", "space_group": "C2/m", "share_of_atoms": 0.075, "formation_energy_eV_per_atom": -3.141, "structure_is_by_analogy": true}, {"formula": "MgO", "space_group": "Fm-3m", "share_of_atoms": 0.05, "formation_energy_eV_per_atom": -2.973, "structure_is_from": "the Materials Project"}], "energy_above_that_mixture_meV_per_atom": 31}, "structure": {"cell": {"a": 7.609}, "sites": [["La", "8g", 0.2488, 0.2488, 0.2488], ["Mg", "1a", 0, 0, 0], ["Al", "1b", 0.5, 0.5, 0.5], ["Al", "3c", 0, 0.5, 0.5], ["Al", "3d", 0.5, 0, 0], ["O", "6e", 0.2606, 0, 0], ["O", "6f", 0.2503, 0.5, 0.5], ["O", "12h", 0.2519, 0.5, 0]], "relaxed_in": "r²SCAN", "before_relaxation": {"source": "a calculated one from the Materials Project", "space_group": "Pm-3m", "cell": {"a": 7.669}, "sites": [["La", "8g", 0.2489, 0.2489, 0.2489], ["Mg", "1a", 0, 0, 0], ["Al", "1b", 0.5, 0.5, 0.5], ["Al", "3c", 0, 0.5, 0.5], ["Al", "3d", 0.5, 0, 0], ["O", "6e", 0.2606, 0, 0], ["O", "6f", 0.2503, 0.5, 0.5], ["O", "12h", 0.2518, 0.5, 0]]}}, "notes_on_the_results": {"notes": ["Through its 12 O, La shares faces with 6 La, 1 Mg and 7 Al, and corners with 12 La. Through its 6 O, Mg shares faces with 8 La, and corners with 6 Al. Through their 6 O, Al1 and Al2 each share faces with 8 La, and corners with 6 Al (Al–O–Al 180°). Through its 6 O, Al3 shares faces with 8 La, and corners with 2 Mg and 4 Al (Al–O–Al 180°).", "No lower state came from starting with parallel spins.", "Its Fermi level lies less than 0.1 eV below a gap of about 4.0 eV, with 1 hole between them for every 40 atoms. A functional without exact exchange, or a high symmetry, can spread out a carrier that the real crystal traps."]}, "run_times": {"relaxation_and_ground_state": ["The learned potential PET-MAD, first guess at the structure, which DFT may not use (40 atoms): 16 s on 4 vCPUs (AMD EPYC).", "r²SCAN single point, 2 runs (40 atoms): 17 s (54 k-points, light settings) and 26 s (3×3×3 k-mesh, spin-polarised) on 4 vCPUs (AMD EPYC).", "r²SCAN single point, 3 runs (40 atoms): from 12 s (256 k-points) to 14 s (54 k-points, spin-polarised, light settings) on 16 vCPUs (AMD EPYC), summing to 39 s.", "r²SCAN relaxation (40 atoms, 5×5×5 k-mesh, 6 steps): 16 s on 16 vCPUs (AMD EPYC).", "r²SCAN single point (40 atoms, 256 k-points, spin-polarised): 21 s on 16 vCPUs (AMD EPYC).", "r²SCAN single point with band energies (40 atoms, 5×5×5 k-mesh, bands at 36 k-points): 24 s on 16 vCPUs (AMD EPYC).", "Together these used 31 vCPU-minutes."]}}